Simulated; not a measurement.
{"subject": "Segregation of Zn to the coincidence interface of Rh(111) with N-terminated TiN(111)", "series": ["Guests at the coincidence interface of Rh(111) with N-terminated TiN(111), in which the guest changes", "Zn at the interfaces of Rh (fcc), in which the other material or the faces that meet changes"], "method": "Plane-wave PAW r²SCAN in our DFT code, at a cutoff of 510 eV, with no spin–orbit coupling, zero-point energy or entropy. The periodic cell has 187 sites and one guest for every 1.00 nm² of the interface, 10.7 Å from its images. Its size is fixed, and its second interface, whose atoms are held, is 12.7 Å away across the Rh. The learned potential PET-MAD proposed forms at the interface from 27 starts. r²SCAN relaxed 7 of those forms, mostly the likeliest to be lowest. The perfect crystal, in a cell of 108 sites, was searched likewise. The starts had the guest both on sites and in holes, and an atom that it replaces goes to the perfect crystal. A guest beside a vacancy wasn't tried, and a large one may lie lower there. Nor was it tried on the sites of the TiN or inside that, where it may lie lower. Relaxations ran to 0.015 eV/Å, looser than the program's default, on 4 k-points with a Gaussian smearing of 0.25 eV. Each energy is a single point on 25 k-points, at a smearing of 0.15 eV, with a search for lower electronic states, extrapolated to no smearing. In those the program solves a few k-points and interpolates to the rest, which isn't its default, and the search's trials take a coarser mesh. The other cells' meshes are about as dense. The other methods are such single points on r²SCAN's lowest structures, scaled to their own volume of Rh: PBEsol (480 eV, lengths × 0.9943) and RPBE (480 eV, lengths × 1.0142). Neighbours are an element's atoms up to 1.25 times as far as its nearest. A segregation energy is a form's energy less that of the guest's lowest form in the perfect crystal, so a negative one means that the interface binds it. Whether the guest would dissolve or precipitate isn't tested.", "known_errors": "In our tests on 6 cases at interfaces, twice the area moved the lowest segregation energy by 0.04 eV on average (8% of the mean size, and at most 0.11 eV), and the change in the work of separation by 0.07 eV on average (8% of the mean size, and at most 0.18 eV). Harder searches on other potentials found a form over 0.05 eV lower, in the bulk or at the interface, in none of 20 random cases, and on the faces in 4 of 20. None of those tests had a compound wire or SiO2. ", "lab_check": "Too few measurements could be compared to pass or fail our segregation energies at interfaces. Against the only one, a loosely measured enthalpy at Al's interface with Al₂O₃, r²SCAN bound the guest too weakly, by 57% of the measured size.", "clean_interface": {"method": "r²SCAN", "surface_cells_of_wire_and_partner": [16, 13], "angle_between_their_shortest_lattice_vectors_deg": 13.9, "wire_strain_percent": 0, "partner_principal_strains_percent": [-0.4, -0.4], "wire_thickness_A": 12.7, "partner_thickness_A": 8.9, "wire_atoms_in_a_full_layer": 16, "wire_atoms_added_at_the_interface": 0, "wires_outer_layers": [{"atoms": 16, "spacing_from_the_partners_first_layer_A": 1.83}], "pairs_across_the_interface": {"Rh-N": {"shortest_A": 1.98, "within_2.56_A": {"pairs_per_nm2": 19.0, "mean_A": 2.12}}, "Rh-Ti": {"shortest_A": 2.86, "within_3.62_A": {"pairs_per_nm2": 33.0, "mean_A": 3.22}}}, "work_of_separation_J_m2": 2.13, "work_of_parting_one_layer_within_the_wire_J_m2": 4.41, "found_by": "learned potentials' searches over translations and the number of the wire's atoms, with the lowest forms relaxed in r²SCAN. The orientation and termination were chosen, and the interface was kept sharp."}, "in_the_perfect_crystal": [{"form": "in place of Rh", "r²SCAN": {"site_without_the_guest": {"neighbours": "12 Rh at a mean 2.69 Å", "Voronoi_volume_A3": 13.7}, "guest_to_neighbours_A": {"Rh": [2.69, 2.69, 2.69, 2.69, 2.69, 2.69, 2.69, 2.69, 2.69, 2.69, 2.69, 2.69]}, "guest_Voronoi_volume_A3": 13.7, "largest_move_of_the_host_A": 0.01, "guest_Bader_charge_e": 0.52}}], "at_the_interface": [{"form": "in place of Rh, 0.9 Å from the plane", "such_places_per_nm2": 3.0, "r²SCAN": {"site_without_the_guest": {"neighbours": "1 N at a mean 2.14 Å and 9 Rh at a mean 2.68 Å", "Voronoi_volume_A3": 13.0}, "guest_to_neighbours_A": {"N": [2.31, 2.71, 2.76], "Rh": [2.58, 2.61, 2.61, 2.63, 2.64, 2.65, 2.71, 2.75, 2.75]}, "guest_Voronoi_volume_A3": 13.0, "largest_move_of_the_host_A": 0.15, "guest_Bader_charge_e": 0.68, "segregation_energy_eV": -0.37}}, {"form": "in place of Rh, 0.9 Å from the plane (the tightest site)", "such_places_per_nm2": 3.0, "r²SCAN": {"site_without_the_guest": {"neighbours": "2 N at a mean 2.25 Å, 9 Rh at a mean 2.70 Å and 1 Ti at a mean 2.87 Å", "Voronoi_volume_A3": 12.8}, "guest_to_neighbours_A": {"N": [2.36, 2.4], "Rh": [2.52, 2.53, 2.64, 2.65, 2.68, 2.69, 2.7, 2.76, 2.84], "Ti": [3.03, 3.65, 3.67]}, "guest_Voronoi_volume_A3": 13.0, "largest_move_of_the_host_A": 0.11, "guest_Bader_charge_e": 0.68, "segregation_energy_eV": -0.28}}, {"form": "in place of Rh, 0.9 Å from the plane", "such_places_per_nm2": 3.0, "r²SCAN": {"site_without_the_guest": {"neighbours": "1 N at a mean 2.13 Å, 9 Rh at a mean 2.69 Å and 1 Ti at a mean 2.86 Å", "Voronoi_volume_A3": 12.9}, "guest_to_neighbours_A": {"N": [2.24, 2.64, 2.72], "Rh": [2.58, 2.6, 2.64, 2.64, 2.66, 2.69, 2.7, 2.79, 2.81], "Ti": [2.95]}, "guest_Voronoi_volume_A3": 12.9, "largest_move_of_the_host_A": 0.1, "guest_Bader_charge_e": 0.69, "segregation_energy_eV": -0.24}}, {"form": "in place of Rh, 3.1 Å from the plane", "such_places_per_nm2": 1.0, "r²SCAN": {"site_without_the_guest": {"neighbours": "12 Rh at a mean 2.68 Å", "Voronoi_volume_A3": 13.6}, "guest_to_neighbours_A": {"Rh": [2.67, 2.67, 2.67, 2.67, 2.67, 2.67, 2.7, 2.7, 2.7, 2.7, 2.7, 2.71]}, "guest_Voronoi_volume_A3": 13.7, "largest_move_of_the_host_A": 0.03, "guest_Bader_charge_e": 0.54, "segregation_energy_eV": -0.22}}, {"form": "in place of Rh, 3.1 Å from the plane (the roomiest site)", "such_places_per_nm2": 3.0, "r²SCAN": {"site_without_the_guest": {"neighbours": "12 Rh at a mean 2.69 Å", "Voronoi_volume_A3": 13.8}, "guest_to_neighbours_A": {"Rh": [2.62, 2.67, 2.67, 2.69, 2.7, 2.7, 2.7, 2.71, 2.72, 2.72, 2.73, 2.73]}, "guest_Voronoi_volume_A3": 13.9, "largest_move_of_the_host_A": 0.04, "guest_Bader_charge_e": 0.51, "segregation_energy_eV": -0.13}}, {"form": "in place of Rh, 3.1 Å from the plane", "such_places_per_nm2": 3.0, "r²SCAN": {"site_without_the_guest": {"neighbours": "12 Rh at a mean 2.68 Å", "Voronoi_volume_A3": 13.7}, "guest_to_neighbours_A": {"Rh": [2.63, 2.66, 2.67, 2.68, 2.69, 2.69, 2.69, 2.7, 2.7, 2.71, 2.71, 2.72]}, "guest_Voronoi_volume_A3": 13.7, "largest_move_of_the_host_A": 0.07, "guest_Bader_charge_e": 0.53, "segregation_energy_eV": -0.11}}], "lowest_form": {"segregation_energy_eV": {"r²SCAN": -0.37, "PBEsol": -0.39, "RPBE": -0.37}, "agreement": "The methods agree on the sign. In r²SCAN, PBEsol and RPBE the interface binds the guest. They span 0.02 eV, or 5% of the largest.", "second_code": "On the same structures and the relaxations' k-points, VASP's r²SCAN differs from our DFT code's by +0.003 eV, or 0.8% of the value."}, "cohesion": {"method": "The cell is parted between its two materials by 13 Å of vacuum, with a dipole correction, and relaxed. The change in the work of separation is the guest's energy on the faces less that in its lowest form at the interface (Rice and Wang's measure), so a positive one strengthens it and a negative one embrittles it. This is ideal brittle parting, with no plasticity, and it matters only as far as the guest gathers there. r²SCAN relaxed 3 of the potential's forms on the faces. The two materials stay joined at the cell's second interface.", "lab_check": "This sort missed its lab check, of the sign of a guest's effect on adhesion. With the guest in the lowest form that counted on either face, r²SCAN (in some cases r²SCAN+rVV10) had the right sign in 12 of 13 cases where it lowers a measured adhesion, and in 6 of 11 where it raises one (3 of 11 before we found values on oxides' faces unsound, and stopped counting them). With the guest kept on the wire's face those were 9 of 13 and 9 of 11. Most of the measurements are loose, and a bare face can be far more reactive than a real one.", "doubts": ["Some of these results are doubtful; see the notes after them."], "with_the_guest_on_the_face_of_the_wire": {"form": "in place of Rh, in the outermost plane of the face of Rh", "r²SCAN": {"site_without_the_guest": {"neighbours": "9 Rh at a mean 2.68 Å"}, "guest_to_neighbours_A": {"Rh": [2.71, 2.71, 2.71, 2.71, 2.71, 2.71, 2.75, 2.75, 2.75]}, "largest_move_of_the_host_A": 0.02, "guest_Bader_charge_e": 0.4, "change_in_work_function_eV": -0.04, "segregation_energy_eV": -0.59}, "change_in_work_of_separation_eV_per_guest": {"r²SCAN": -0.21, "PBEsol": -0.3, "RPBE": -0.22}, "at_this_coverage": {"r²SCAN": {"J_m2": -0.03, "percent_of_the_clean_work": -1.6}}, "agreement": "The methods agree on the sign. In r²SCAN, PBEsol and RPBE it lowers the work of separation of the interface. They span 0.09 eV, or 30% of the largest."}, "with_the_guest_on_the_face_of_the_other_material": {"form": "added, 1.1 Å beyond the outermost plane of the face of TiN", "r²SCAN": {"guest_to_neighbours_A": {"N": [1.98, 1.98, 1.98], "Ti": [2.69, 2.7, 2.7]}, "largest_move_of_the_host_A": 0.15, "guest_Bader_charge_e": 1.17, "change_in_work_function_eV": -1.42, "segregation_energy_eV": 0.03}, "change_in_work_of_separation_eV_per_guest": {"r²SCAN": 0.4, "PBEsol": -0.01, "RPBE": 0.54}, "at_this_coverage": {"r²SCAN": {"J_m2": 0.06, "percent_of_the_clean_work": 3.0}}, "agreement": "In r²SCAN and RPBE it raises the work of this parting, which isn't the easiest. In PBEsol the value is within 0.05 eV of zero. They span 0.55 eV, or 102% of the largest."}, "notes_on_the_results": {"doubts": ["In r²SCAN, on the faces, the cell without the guest is magnetic, which may be an artefact."]}}, "structure": {"about": "The lowest form at the interface, relaxed in r²SCAN, in Å, from the guest outwards. The interface is normal to z.", "cell": [[10.749, 0.0, 0.0], [-5.375, 9.309, 0.0], [-5.375, 3.103, 21.653]], "atoms": "Zn 0.00 0.00 0.00; N -1.30 0.36 1.88; Rh -2.57 0.09 0.20; Rh 1.28 -2.27 0.06; Rh -1.34 0.82 -2.09; Rh -0.02 -1.54 -2.13; Rh 1.38 0.77 -2.11; Rh 1.42 2.23 0.08; Rh 2.70 -0.04 0.12; N 1.63 1.11 1.86; Rh -1.24 2.45 0.09; Rh -1.42 -2.36 0.08; N 0.82 -1.76 1.96; Ti -0.05 1.60 2.81; Ti -0.83 -1.30 2.88; Ti 2.06 -0.54 2.89; Rh -2.68 -1.52 -2.08; Rh 2.69 -1.54 -2.10; Rh 0.06 3.14 -2.09; N -2.09 -2.47 1.97; N -0.48 3.30 1.87; Ti -2.95 0.82 2.90; N 0.38 -0.08 4.21; N 3.69 -1.05 1.84; Rh -1.33 -0.74 -4.30; Rh 1.36 -0.75 -4.29; Rh 0.01 1.57 -4.29; Rh -3.99 0.81 -2.09; N -4.19 -0.34 1.86; Rh 1.35 -3.85 -2.11; Rh -3.92 2.40 0.06; Rh -1.32 -3.87 -2.11; Rh 4.03 -2.25 0.09; Rh -2.65 3.15 -2.11; Rh 2.73 3.09 -2.11; Rh 0.02 -4.63 0.05; Rh 4.07 0.77 -2.10; Ti 1.23 -3.43 2.89; Ti 2.83 2.34 2.85; Rh 0.08 4.66 0.14; N -3.39 2.51 1.99; N -1.68 2.06 4.21; N -2.52 -0.80 4.24; N 2.44 4.03 1.97; Ti -2.14 3.70 2.88; Ti -3.77 -2.01 2.92; N 1.20 2.78 4.20; N -0.44 -2.95 4.26; N 2.87 -3.92 1.97; Rh -5.26 0.01 0.10; Rh 2.72 -4.55 0.07; Rh 0.01 -3.08 -4.31; Rh -2.68 1.58 -4.30; Ti -1.69 -4.12 2.91; Rh 2.70 1.57 -4.31; N 2.46 -2.23 4.24; N 3.28 0.62 4.23; Ti 0.76 4.48 2.92; Ti -1.25 0.39 5.42; Ti 4.10 -2.70 2.91; Ti 1.62 1.12 5.41; Ti 0.82 -1.74 5.44; Rh -2.67 -3.07 -4.29; Rh -4.01 -0.75 -4.28; Rh 2.70 -3.08 -4.29; Rh 4.05 -0.76 -4.29; Rh 1.35 3.90 -4.28; Rh -1.32 3.90 -4.30; Rh 4.07 -3.84 -2.10; Rh 5.40 -1.53 -2.11; Ti -2.10 -2.45 5.44; Ti -0.44 3.24 5.42; N -4.59 1.33 4.25; Rh 0.01 0.02 -6.48; Ti -5.82 0.15 2.91; N -3.34 -3.66 4.25; Ti -5.02 3.00 2.91; Rh -5.34 3.12 -2.11; N -0.85 4.93 4.24; Ti 3.70 -1.06 5.46; N -0.85 -1.27 6.63; N -6.26 1.83 1.98; N -0.02 1.58 6.64; N 5.76 -3.18 1.84; Ti -3.33 2.51 5.44; Ti -4.18 -0.33 5.47; N 2.04 -0.56 6.64; N 5.34 -1.52 4.24; Rh -6.62 2.28 0.07; Rh 1.35 -2.31 -6.49; Rh -1.34 -2.31 -6.50; Rh -2.69 0.02 -6.49; Rh -1.34 2.35 -6.48; Rh 1.35 2.36 -6.48; Rh 2.69 0.02 -6.49; Rh -5.36 1.57 -4.29; Rh -4.01 3.90 -4.30; N -3.75 4.21 4.26; Rh 6.71 -2.35 0.09; N -2.91 0.87 6.64; N -5.40 4.69 2.02; Rh 5.39 -3.08 -4.28; N 1.22 -3.43 6.61; N 2.86 2.29 6.63; N -2.08 3.72 6.63; N -3.75 -1.99 6.68; Rh 0.01 -4.63 -6.49; Ti 0.39 -0.09 7.96; Rh -4.03 2.35 -6.48; Rh 4.04 -2.30 -6.49; Rh 4.04 2.35 -6.49; N 0.80 4.44 6.65; Ti -2.48 5.39 5.44; Rh 6.75 -3.86 -2.09; N 4.12 -2.71 6.68; Ti -2.49 -0.76 7.96; Ti -1.66 2.07 7.96; Rh 2.69 -4.63 -6.50; Rh 5.38 0.02 -6.49; Ti -6.25 1.81 5.44; Ti -0.40 -2.94 7.97; Ti 1.23 2.76 7.96; Ti 5.76 -3.18 5.47; Ti 3.25 0.61 7.96; N -6.65 3.49 4.26; Ti 2.48 -2.29 8.01; Rh 0.03 -1.52 -8.67; Rh -1.34 0.80 -8.67; Rh 1.34 0.81 -8.66; N -4.99 3.01 6.61; N -5.81 0.14 6.67; Rh -6.71 3.90 -4.30; Ti -5.40 4.69 5.44; N 0.83 -1.77 8.90; N -1.25 0.39 9.03; Rh -0.01 3.13 -8.66; Rh -2.68 -1.52 -8.68; Rh 2.71 -1.53 -8.69; Rh -8.02 4.57 0.07; N 1.63 1.11 9.03; Ti -4.61 1.35 8.01; Ti -0.81 4.89 7.96; N -2.03 -2.44 8.90; Rh -1.34 -3.81 -8.69; Rh -2.71 3.09 -8.67; Rh 2.66 3.16 -8.67; Rh 4.01 0.81 -8.68; N -0.43 3.24 9.03; Rh 1.37 -3.88 -8.69; Rh -4.05 0.78 -8.68; Rh 5.38 -4.62 -6.49; Rh 6.72 -2.30 -6.49; Ti -3.74 4.18 7.97; N 3.65 -1.05 9.02; N -3.34 2.52 8.90; Ti -5.39 -1.52 8.10; N -4.13 -0.28 9.02; Rh 5.37 -1.53 -8.66; Rh 4.03 -3.87 -8.68; N -2.49 5.34 8.90; Rh -5.41 3.11 -8.68; Ti -8.32 3.98 5.43; Rh -0.08 0.04 10.78; N -4.94 -3.24 9.02; Rh -0.02 1.58 -10.82; Ti -6.66 3.50 7.97; N -7.05 5.17 6.61; N -6.28 1.85 8.90; Rh -2.70 -0.04 10.73; Rh 2.73 0.07 10.73; Rh 1.36 2.29 10.78; Rh 1.25 -2.24 10.80; Rh -1.32 2.41 10.78; Rh -1.43 -2.36 10.81; Rh 8.07 -4.62 -6.48; N -5.39 4.68 8.85; Rh 6.70 -3.83 -8.68; Rh 3.96 -2.20 10.80; Rh -0.08 4.71 10.73; Rh -3.96 2.39 10.80; Rh -4.11 -2.40 10.80; Rh -5.27 0.02 10.80; Rh -2.72 4.78 10.81; N -8.29 3.99 8.90; Rh -6.64 2.33 10.81; Ti -8.66 5.68 8.01; Rh -8.09 4.59 10.80"}, "run_times": ["relaxations with the learned potential PET-MAD, which propose the guest's sites, 3 runs (108 to 187 atoms): 60 to 336 s each on 16 vCPUs (AMD EPYC, Intel Xeon).", "r²SCAN relaxation in our DFT code, 3 runs (108 to 109 atoms): 135 to 390 s each on 8 vCPUs (AMD EPYC, Intel Xeon).", "r²SCAN single point, with a search for lower electronic states, in our DFT code, 3 runs (108 to 187 atoms): 35 to 181 s each on one H200.", "r²SCAN single point, with a search for lower electronic states, in our DFT code, 6 runs (108 to 187 atoms): 315 to 2,409 s each on 16 vCPUs (AMD EPYC, Intel Xeon).", "PBEsol stresses of the perfect crystal, for its lattice, in our DFT code (1 atoms): 6 s on 16 vCPUs (AMD EPYC).", "PBEsol single point, with a search for lower electronic states, in our DFT code (108 atoms): 144 s on 16 vCPUs (AMD EPYC).", "PBEsol single point, with a search for lower electronic states, in our DFT code, 4 runs (108 to 188 atoms): 25 to 54 s each on one H100.", "RPBE stresses of the perfect crystal, for its lattice, in our DFT code (1 atoms): 5 s on 16 vCPUs (AMD EPYC).", "RPBE single point, with a search for lower electronic states, in our DFT code (108 atoms): 782 s on 16 vCPUs (Intel Xeon).", "RPBE single point, with a search for lower electronic states, in our DFT code, 3 runs (108 to 187 atoms): 24 to 78 s each on one H200.", "r²SCAN relaxation in our DFT code, 2 runs (187 atoms): 14 to 25 s each on one H200.", "r²SCAN relaxation in our DFT code, 11 runs (187 to 188 atoms): 266 to 952 s each on 16 vCPUs (AMD EPYC, Intel Xeon, Intel Xeon 6975P-C).", "r²SCAN single point, with a search for lower electronic states, in our DFT code, in which at least one calculation stopped for want of memory: 928 s on 16 vCPUs (Intel Xeon).", "r²SCAN single point, with a search for lower electronic states, in our DFT code, 3 runs (187 to 188 atoms): 79 to 171 s each on one H100.", "PBEsol single point, with a search for lower electronic states, in our DFT code, 2 runs (187 atoms): 34 to 75 s each on one H200.", "RPBE single point, with a search for lower electronic states, in our DFT code, 3 runs (187 to 188 atoms): 40 to 57 s each on one H100.", "r²SCAN relaxation in our DFT code (187 atoms): 17 s on one H100."]}